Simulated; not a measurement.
{"series": "Loss of F from AlFZ2 as a radical, in the gas", "what_changes": "the ligand Z, which stays", "about": "These values are gathered from the members' own records, and the series may have further members that aren't given here. A pair of members is compared in the methods that have both. The methods disagree on it if two put it in opposite orders, each by more than any stated margin, and it's otherwise too close to tell if one is within that margin. Signs are counted likewise. A percentage is null where the mean size is within the margin. Agreement between methods doesn't show that they're right.", "quantities": [{"quantity": "the reaction's enthalpy at 298 K, in kJ/mol", "methods_and_checks": ["Single points, in Gaussian bases, on PBE0-D3(BJ) structures, with shared vibrational and spin–orbit terms. CCSD(T) is in a triple-zeta basis, with MP2's correction to quadruple zeta. A member may never have been made. The check that follows covers only the members that are marked as within it. On 36 measured main-group bond enthalpies (nearly all to H, halogens or alkyls, and none of them to Ga or In), ωB97M-V is off by a mean of 10 kJ/mol (3.1%), and passes the marks that were set beforehand."], "members": [{"member": "AlH2F (Z = H)", "ωB97M-V": 664.6, "PBE0-D3(BJ)": 634.7, "r²SCAN-D4": 646.9, "ωB97M(2)": 658.9, "CCSD(T)": 663.0}, {"member": "AlMe2F (Z = Me)", "ωB97M-V": 675.6, "PBE0-D3(BJ)": 644.7, "r²SCAN-D4": 657.4, "ωB97M(2)": 668.8, "CCSD(T)": 672.9}, {"member": "AlF3 (Z = F)", "ωB97M-V": 644.4, "PBE0-D3(BJ)": 616.8, "r²SCAN-D4": 629.1, "ωB97M(2)": 632.5, "CCSD(T)": 647.5}, {"member": "AlFCl2 (Z = Cl)", "ωB97M-V": 641.7, "PBE0-D3(BJ)": 612.9, "r²SCAN-D4": 626.3, "ωB97M(2)": 634.7, "CCSD(T)": 644.3}, {"member": "AlF(OH)2 (Z = OH, hydroxo)", "ωB97M-V": 657.3, "PBE0-D3(BJ)": 627.9, "r²SCAN-D4": 638.6, "ωB97M(2)": 647.6, "CCSD(T)": 658.3}], "agreement": {"margin": 4.0, "all methods": {"on_each_member's_sign": {"agree": 5, "disagree": 0}, "on_each_pair's_order": {"agree": 9, "disagree": 0, "too_close_to_tell": 1}}, "PBE0-D3(BJ) against ωB97M-V": {"on_each_member's_sign": {"agree": 5, "disagree": 0}, "on_each_pair's_order": {"agree": 9, "disagree": 0, "too_close_to_tell": 1}, "mean_difference": -29.3, "mean_absolute_difference_as_percent_of_the_mean_size": 4.5, "mean_absolute_difference_in_changes_between_members_as_percent_of_their_mean_size": 8.7}, "r²SCAN-D4 against ωB97M-V": {"on_each_member's_sign": {"agree": 5, "disagree": 0}, "on_each_pair's_order": {"agree": 9, "disagree": 0, "too_close_to_tell": 1}, "mean_difference": -17.1, "mean_absolute_difference_as_percent_of_the_mean_size": 2.6, "mean_absolute_difference_in_changes_between_members_as_percent_of_their_mean_size": 10.9}, "ωB97M(2) against ωB97M-V": {"on_each_member's_sign": {"agree": 5, "disagree": 0}, "on_each_pair's_order": {"agree": 9, "disagree": 0, "too_close_to_tell": 1}, "mean_difference": -8.22, "mean_absolute_difference_as_percent_of_the_mean_size": 1.3, "mean_absolute_difference_in_changes_between_members_as_percent_of_their_mean_size": 17.4}, "CCSD(T) against ωB97M-V": {"on_each_member's_sign": {"agree": 5, "disagree": 0}, "on_each_pair's_order": {"agree": 9, "disagree": 0, "too_close_to_tell": 1}, "mean_difference": 0.48, "mean_absolute_difference_as_percent_of_the_mean_size": 0.3, "mean_absolute_difference_in_changes_between_members_as_percent_of_their_mean_size": 18.0}}}, {"quantity": "the length of the bond that breaks, in Å", "methods_and_checks": ["Relaxed in PBE0-D3(BJ), in the DFT code. On 33 measured gas-phase bond lengths, PBE0-D3(BJ) is off by a mean of 0.009 Å (0.5%), and passes the marks that were set beforehand."], "members": [{"member": "AlH2F (Z = H)", "PBE0-D3(BJ)": 1.651}, {"member": "AlMe2F (Z = Me)", "PBE0-D3(BJ)": 1.659}, {"member": "AlF3 (Z = F)", "PBE0-D3(BJ)": 1.629}, {"member": "AlFCl2 (Z = Cl)", "PBE0-D3(BJ)": 1.633}, {"member": "AlF(OH)2 (Z = OH, hydroxo)", "PBE0-D3(BJ)": 1.642}]}]}